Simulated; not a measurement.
{"formula": "NaGeTeO5", "space_group": "C2/c", "property": "relaxed structure and formation energy", "method": {"name": "r²SCAN", "program": "dft", "known_error": "On oxides and halides in our tests, it missed measured formation enthalpies by 0.07 eV per atom and volumes by 1% on average. Its competing phases and elements may have used any of our builds. Put on one zero, their energies agreed within 0.13 meV per atom in nine of ten, but about one magnetic run in fifty ended in another state."}, "notes": ["A learned potential took the relaxation's first steps, and DFT finished it. No distortion of lower symmetry was looked for, except any that an order of spins or orbitals brings, so the crystal may be unstable against one.", "The values with spin–orbit coupling rest on a further run, with no atom moved. All the others leave it out.", "The hull is built from a list of measured and predicted phases of these elements, in the same method. Most of those were relaxed by a learned potential and then loosely by DFT, which in a few left the potential's cell as it was.", "The states at the Fermi level are averaged over about 0.1 eV.", "A label such as O1 counts that element's sites, in the structure's order.", "Our list of phases has no other structure of this formula, so none was compared."], "caution": "Some of these results are doubtful; see the notes after them.", "values": {"formation_energy_eV_per_atom": -1.485, "energy_above_hull_meV_per_atom": 111, "cohesive_energy_eV_per_atom": 4.16, "band_gap_eV": 0.0, "states_at_fermi_level_per_eV_per_atom": 0.07, "unenhanced_sommerfeld_coefficient_mJ_per_K2_per_mol_of_atoms": 0.17, "density_g_per_cm3": 4.78, "volume_Å3_per_atom": 13.17, "magnetic_order": "none", "formation_energy_with_spin_orbit_eV_per_atom": -1.475, "band_gap_with_spin_orbit_eV": 0.0, "states_at_fermi_level_with_spin_orbit_per_eV_per_atom": 0.07, "dimensions_of_bonding": 3, "is_polar": false, "nearest_neighbours_Å": {"Ge–O": 1.76, "Te–O": 1.98, "Na–O": 2.33}, "neighbours": {"Na": "7 O at 2.33 to 2.78 Å", "Ge": "4 O at 1.76 Å [GeO₄ tetrahedron, angles 103 to 113°]", "Te": "6 O (2 at 1.98, 2 at 2.05 and 2 at 2.07 Å) [TeO₆ octahedron, angles 87 to 93°]", "O1": "2 Te at 1.98 Å (142° apart) and 1 Na at 2.33 Å", "O2": "1 Ge at 1.76 Å, 1 Te at 2.07 Å (Ge–O–Te 126°) and 2 Na at 2.47 and 2.78 Å", "O3": "1 Ge at 1.76 Å, 1 Te at 2.05 Å (Ge–O–Te 138°) and 1 Na at 2.49 Å"}, "shortest_distances_of_other_pairs_Å": {"Na–Ge": 3.18}, "lowest_mixture_of_other_formulas": [{"formula": "Na2GeTeO6", "space_group": "P-31c", "share_of_atoms": 0.625, "formation_energy_eV_per_atom": -1.685, "structure_is_from": "the Materials Project"}, {"formula": "Ge(TeO3)2", "space_group": "P2_1/c", "share_of_atoms": 0.281, "formation_energy_eV_per_atom": -1.324, "structure_is_from": "the Materials Project"}, {"formula": "GeO2", "space_group": "P4_2/mnm", "share_of_atoms": 0.094, "formation_energy_eV_per_atom": -1.818, "structure_is_from": "the Materials Project"}], "energy_above_that_mixture_meV_per_atom": 111}, "structure": {"cell": {"a": 6.891, "b": 9.005, "c": 7.505, "beta": 115.18}, "sites": [["Na", "4e", 0, 0.3307, 0.25], ["Ge", "4e", 0, 0.6833, 0.25], ["Te", "4a", 0, 0, 0], ["O", "4e", 0, 0.0717, 0.25], ["O", "8f", 0.109, 0.2071, 0.62], ["O", "8f", 0.1878, 0.4388, 0.9195]], "relaxed_in": "r²SCAN", "before_relaxation": {"source": "a calculated one from the Alexandria database", "space_group": "C2/c", "cell": {"a": 7.011, "b": 9.117, "c": 7.593, "beta": 115.54}, "sites": [["Na", "4e", 0, 0.3304, 0.25], ["Ge", "4e", 0, 0.6837, 0.25], ["Te", "4a", 0, 0, 0], ["O", "4e", 0, 0.0716, 0.25], ["O", "8f", 0.1075, 0.2076, 0.6185], ["O", "8f", 0.1884, 0.4396, 0.9178]]}}, "notes_on_the_results": {"notes": ["Through its 7 O, Na shares edges with 2 Na, 1 Ge and 4 Te, and corners with 4 Ge. Through its 4 O, Ge shares an edge with 1 Na, and corners with 4 Na and 4 Te. Through its 6 O, Te shares edges with 4 Na, and corners with 4 Ge and 2 Te (Te–O–Te 142°).", "The formation energy is relative to bcc Na, diamond Ge, trigonal Te and O₂ molecules.", "No moments survive from a start with parallel spins.", "It has no gap, as the valence and conduction bands overlap, by at least 0.54 eV.", "With spin–orbit coupling it has no gap, as the valence and conduction bands overlap by at least 0.54 eV. Without it there is none, as they overlap by at least 0.54 eV. The two overlaps come from different k-points, so a change in them needn't all be the coupling's.", "By the formula's charges, its Te has a partly filled s shell, so in the real crystal those ions may split into two valences and open a gap. In our tests BaBiO₃, SrBiO₃ and BiO₂ were metals with one Bi site, but had gaps in lower forms with two."]}, "run_times": {"relaxation_and_ground_state": ["The learned potential PET-MAD, first guess at the structure, which DFT may not use (16 atoms): 21 s on 4 vCPUs (AMD EPYC).", "r²SCAN single point, 2 runs (16 atoms): 11 s (100 k-points, light settings) and 18 s (45 k-points, spin-polarised) on 4 vCPUs (Intel Xeon).", "r²SCAN single point, 2 runs (16 atoms): 7 s (100 k-points, spin-polarised, light settings) and 19 s (504 k-points) on 16 vCPUs (Intel Xeon).", "r²SCAN relaxation, 2 runs (16 atoms): 10 s (175 k-points, 3 steps) and 17 s (100 k-points, 6 steps) on 16 vCPUs (Intel Xeon).", "r²SCAN single point with band energies, 2 runs (16 atoms, 245 k-points): 9 s (bands at 10 k-points) and 25 s (bands at 347 k-points) on 16 vCPUs (Intel Xeon).", "r²SCAN single point with density of states (16 atoms, 100 k-points, 800-point k-mesh for the density of states): 13 s on 16 vCPUs (Intel Xeon).", "r²SCAN+SOC single point with density of states (16 atoms, 100 k-points, 800-point k-mesh for the density of states): 79 s on 16 vCPUs (Intel Xeon).", "r²SCAN+SOC single point with band energies (16 atoms, 100 k-points, bands at 12 k-points): 32 s on 16 vCPUs (Intel Xeon).", "Together these used 60 vCPU-minutes."]}}